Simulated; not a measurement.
{"formula": "Ta3W", "space_group": "Fm-3m", "property": "phonon-limited electrical resistivity", "method": {"name": "Harmonic phonons and their coupling to the electrons by linear response in PBEsol, with spin–orbit coupling, and then the Boltzmann equation, whose result our own script scales to the converged plasma energy", "program": "dft", "known_error": "In our tests on 16 heavy metals it gave 0.6 to 1.3 times the measured resistivities, and typically 0.85 times."}, "notes": ["The resistivity is the ordered model's. Scattering by disorder is left out, and can far outweigh the phonons', so the disordered alloy's may be many times higher.", "The mesh of phonons stands for a supercell 14 Å wide. The electrons' smearing of 0.4 eV, with which the phonons were calculated, can hide a weak charge-density wave.", "The wire is a square one along an edge of the cubic cell, whose walls scatter every electron diffusely. Wires in other directions may differ: in our two tests on cubic metals, they gave up to 7% more in NiAl, and about twice as much in ReO₃.", "In our tests on 19 superconductors, which were without spin–orbit coupling, λ in PBEsol missed the value inferred from experiment by a factor of 1.4 on average.", "It's in PBEsol since the DFT code's linear response in r²SCAN doesn't take spin–orbit coupling."], "caution": "Some of these results are doubtful; see the notes after them.", "values": {"resistivity_300K_microohm_cm": 9.6, "resistivity_rise_300K_percent_per_K": 0.36, "resistivity_77K_microohm_cm": 1.6, "resistivity_of_8nm_wire_along_best_of_three_axes_300K_microohm_cm": 16, "current_weighted_mean_free_path_300K_nm": 5.7, "drude_lifetime_300K_fs": 7.3, "electronic_thermal_conductivity_by_wiedemann_franz_300K_W_per_m_K": 76, "plasma_energy_eV": 8.3, "root_mean_square_fermi_speed_1e6_m_per_s": 0.66, "states_of_both_spins_at_fermi_level_per_eV_per_atom": 1.03, "electron_phonon_coupling_lambda": 0.59, "transport_electron_phonon_coupling": 0.58, "phonon_energy_below_which_half_of_the_transport_coupling_lies_meV": 16, "phonon_energy_below_which_half_of_the_resistivity_at_77K_lies_meV": 15}, "structure": {"cell": {"a": 6.526}, "sites": [["Ta", "4a", 0, 0, 0], ["Ta", "8c", 0.25, 0.25, 0.25], ["W", "4b", 0.5, 0.5, 0.5]], "relaxed_in": "r²SCAN", "starting_structure": "an ordered model of a disordered alloy, made by putting other elements into a structure from the Materials Project or the Crystallography Open Database and relaxing it with the learned potential PET-OMat"}, "ground_state": {"method": "r²SCAN", "program": "dft", "energy_above_hull_meV_per_atom": 24, "magnetic_order": "none"}, "notes_on_the_results": {"notes": ["The values aren't for the structure given, but for the one to which it relaxes again in PBEsol without spin–orbit coupling, where its volume is 1.9% smaller.", "In μΩ cm, the resistivity is 1207 times the transport coupling, λ_tr, over the square of the plasma energy in eV, times 0.97 for how fully 300 K excites the phonons, and times 0.98 for the rest: the current favours the states that scatter least, and the bands change within kT of the Fermi level. The rise with temperature and the value at 77 K are by Ziman's formula, which at 77 K lay 10 to 80% above the full Boltzmann equation in our tests.", "The mean free path isn't scaled to the converged plasma energy, and its convergence with the mesh for the Fermi surface wasn't checked. With an eighth of the points on the mesh for the Fermi surface, the resistivity comes out within 1%, and the wire's differs by 2%. The full mesh's density of states is within 3% of the converged one. The phonons' own mesh wasn't refined. The phonons were calculated directly at none of the wavevectors that would double the primitive cell, so an instability there could be missed.", "The remaining notes are on the crystal's structure and ground state.", "The crystal lies 24 meV per atom above another structure of this formula, one from Alexandria in space group Immm."]}, "run_times": {"this_property": ["PBEsol single point (4 atoms, 5×5×5 k-mesh): 4 s on 4 vCPUs (AMD EPYC).", "PBEsol relaxation, 2 runs (4 atoms, 4 steps): 6 s (8×8×8 k-mesh) and 8 s (15×15×15 k-mesh) on 4 vCPUs (AMD EPYC).", "PBEsol+SOC DFPT electron–phonon coupling with its ground state, Boltzmann resistivity and Eliashberg equations (4 atoms, 9×9×9 k-mesh, 3×3×3 q-mesh, 22×22×22 fine k- and q-mesh): 8.8 min on 60 vCPUs (AMD EPYC).", "Together these used 8.8 vCPU-hours."]}}